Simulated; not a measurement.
{"formula": "ScTiRu2", "space_group": "P4/mmm", "property": "optical response and colour of a metal", "method": {"name": "r²SCAN", "program": "dft", "known_error": "In our tests on 21 metals, its reflectance near 633 nm missed the measured one by 4 percentage points in the median, but by 19 to 28 in copper, TiN and AuAl₂, and in an earlier test by 38 in VN."}, "notes": ["The spectrum is that of independent particles, without local fields or spin–orbit coupling. The free electrons' damping isn't calculated, but taken as 0.1 eV. The transitions between bands are smeared by 0.1 eV, and their lifetimes, which would smooth peaks and dips, are left out.", "A reflectance is a flat surface's at normal incidence, and the colour is that of its mirror reflection in daylight. They and ε are means over polarisations. The film is free-standing and has that mean ε, and the sunlight is AM1.5G. The sphere is far smaller than the wavelength, and a value for a range is a mean over photon energy.", "The lowest plasmon is taken as the first energy at which ε₁ rises through zero with an ε₂ under 2, or under 5 if that zero is sharp. The strongest peak of energy loss can lie far higher. Over 8 eV ε₁ often grazes zero, so the plasmon can be many eV wide, and another zero could have counted. Its energy hasn't been tested against measurement."], "structure": {"cell": {"a": 4.423, "c": 3.118}, "sites": [["Sc", "1a", 0, 0, 0], ["Ti", "1c", 0.5, 0.5, 0], ["Ru", "2e", 0, 0.5, 0.5]], "relaxed_in": "r²SCAN", "starting_structure": "a calculated one from the Alexandria database"}, "values": {"unscreened_plasma_energy_of_free_electrons_eV": 6.16, "least_unscreened_plasma_energy_over_polarisations_eV": 5.98, "polarisation_of_plasmon_and_onset": "none, as they are those of the mean ε", "lowest_plasmon_eV": 11.23, "interband_onset_eV": null, "reflectance_percent": {"450 nm": 56, "550 nm": 57, "633 nm": 56, "650 nm": 56}, "permittivity_at_633_nm": {"ε1": 12, "ε2": 30}, "interband_ε2": {"0.5 eV": 22, "0.75 eV": 15, "1 eV": 4.4, "1.25 eV": 4.3, "1.5 eV": 11, "2 eV": 29, "3 eV": 22, "5 eV": 16}, "colour_CIELAB": {"L*": 80, "a*": -1, "b*": 0, "C*": 1}, "sunlight_absorbed_by_an_opaque_piece_percent": 42, "daylight_through_a_10_nm_film_percent": 14, "width_of_hyperbolic_range_eV": 0.0, "absorption_of_a_small_sphere_in_water_um2_per_um3": {"400 to 700 nm": 9.0, "700 to 1350 nm": 6.1}, "mean_interband_ε2_from_800_to_2500_nm": 10}, "ground_state": {"method": "r²SCAN", "program": "dft", "energy_above_hull_meV_per_atom": 28, "magnetic_order": "none"}, "notes_on_the_results": {"notes": ["The free electrons' plasma energy is 6.16 eV (6.0 across c and 6.5 along c). The mean ε₁ first rises through zero at 1.20 eV, but with an ε₂ of 5.9 that is too damped to count as a plasmon. The lowest zero that is sharp, or has little loss, is the plasmon at 11.23 eV.", "Up to 8 eV, the mean ε₂ of the transitions between bands has a local peak of 30 at 2.0 eV. It is already over 1 at 0.3 eV, the lowest energy that is looked at, so no onset is given. A clear window, in which it stays under 1 just above the plasmon, is looked for only where the plasmon lies under 5 eV.", "At 633 nm, depending on the polarisation, it reflects 57% across c and 54% along c, a contrast of 4 points by the unrounded values.", "Between 0.5 and 5 eV, a small sphere of it in water absorbs with its most prominent peak at 1.15 eV, where its cross-section for each volume is 20 μm² per μm³ and ε is −2.9 + 5.6i for the polarisation that absorbs most. By 5 eV that cross-section has risen further, to 33. The sphere's plasmon needs ε₁ near −3.5 and a small ε₂.", "From 2.98 eV to 3.78 eV, ε₁ is negative for one polarisation and positive for another, and that is the widest of several such stretches. But to count as hyperbolic it has to be larger in size than ε₂ in both, and no such range is 0.05 eV wide. Within that stretch it comes nearest at 3.20 eV, where ε is −1.7 + 21i across c and 3.3 + 20i along c.", "The remaining notes are on the crystal's structure and ground state.", "The crystal lies 28 meV per atom above another structure of this formula, one from OQMD in space group P4/mmm too but with its atoms arranged differently."]}, "run_times": {"this_property": ["r²SCAN single point with independent-particle optics (4 atoms, 900 k-points, 225-point k-mesh for the optics, 68 bands, k·p interpolation between the k-points): 47 s on 4 vCPUs (Intel Xeon)."]}}